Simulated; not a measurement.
{"formula": "PaInPb2", "space_group": "P4/mmm", "property": "magnetic ground state among collinear orders", "method": {"name": "r²SCAN", "program": "dft", "known_error": "On compounds of Ce, Yb and the actinides in our tests, it told rightly whether a magnet has a net moment or is an antiferromagnet in 29 of 41, and gave moments to 30 of 43 that have no magnetic order. Its competing phases and elements may have used any of our builds. Put on one zero, their energies agreed within 0.13 meV per atom in nine of ten, but about one magnetic run in fifty ended in another state."}, "notes": ["The moments are spins alone, and a site's is that within a sphere whose radius is about 0.4 of its atom's shortest bond.", "The values with spin–orbit coupling rest on a further run, with no atom moved and the spins started along c. All the others leave it out.", "Few compounds of Pa have been made, so a missing competing phase is likelier than usual.", "A partly filled 5f shell has several states in r²SCAN, and a calculation can end in one that is up to 0.1 eV per atom above the lowest, with another gap and another ranking of the magnetic orders. In our tests, r²SCAN's volumes for metals with moments on uranium, plutonium or americium ran from 6% too small to 15% too large.", "The fillings of the 5f orbitals in these states weren't compared, so some of the difference between them may not be a coupling of the spins.", "DFT can miss strong correlation in the 5f bands of protactinium, so the real states at the Fermi level may be quite different.", "r²SCAN can give a metal moments that are too large, or that the real one lacks, and can choose the wrong order."], "caution": "Some of these results are doubtful; see the notes after them.", "structure": {"cell": {"a": 4.818, "c": 4.622}, "sites": [["Pa", "1a", 0, 0, 0], ["In", "1c", 0.5, 0.5, 0], ["Pb", "2e", 0, 0.5, 0.5]], "relaxed_in": "r²SCAN", "starting_structure": "a calculated one from the Alexandria database"}, "values": {"magnetic_order": "antiferromagnetic", "kind_of_order_is_decided_in_this_method": true, "net_moment_μB_per_formula_unit": 0.0, "site_moments_μB": {"Pa": [1.14, -1.14]}, "with_spin_orbit": {"sizes_of_spin_moments_μB": {"Pa": 0.98}}, "without_it_on_the_same_k_points": {"sizes_of_spin_moments_μB": {"Pa": 1.13}}, "list_of_orders": [{"order": "the ground state's order (spins opposed in all of the Pa–Pa pairs at 4.57 Å and all at 4.85 Å)", "energy_meV_per_magnetic_atom": -58}, {"order": "spins opposed in all of the Pa–Pa pairs at 4.57 Å and half at 4.85 Å", "energy_meV_per_magnetic_atom": -22}, {"order": "spins opposed in none of the Pa–Pa pairs at 4.57 Å and all at 4.85 Å", "energy_meV_per_magnetic_atom": -16.8}, {"order": "spins opposed in all of the Pa–Pa pairs at 4.57 Å and none at 4.85 Å", "energy_meV_per_magnetic_atom": -11.2}, {"order": "parallel spins", "energy_meV_per_magnetic_atom": 0}]}, "ground_state": {"method": "r²SCAN", "program": "dft", "energy_above_hull_meV_per_atom": 0}, "notes_on_the_results": {"notes": ["By their coarse meshes of k-points, the list's energies can be several meV off.", "The moments on protactinium are the spins alone, without the orbital moment, which opposes the spin and is usually as large or larger. The real moments on protactinium, and their order, may be quite different, and in many such metals they vanish.", "Spins are opposed in all of the Pa–Pa pairs at 4.62 Å and in all at 4.82 Å. The spins form alternating (111) layers, 2.7 Å apart.", "This is the lowest state found from seven collinear starts. The list's distances and energies, per Pa, are from rougher runs with fewer k-points, on the structure relaxed from parallel spins. With the two compared states relaxed and with the full k-points, this state lies 61 meV per Pa below parallel spins. The list leaves out further states, from +3.2 up."]}}